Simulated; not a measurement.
{"formula": "BaRuO3", "space_group": "R-3m", "property": "formation and cohesive energy", "units": {"formation energy": "eV per atom", "cohesive energy": "eV per atom"}, "notes": ["These energies are for 0 K, without zero-point motion, and without spin–orbit coupling unless their method names it.", "The starting structure is a calculated one from the Materials Project, with 15 atoms in the primitive cell.", "Each ground state has the lowest of a few collinear magnetic orders, which needn't be the real crystal's.", "A method without structure_from relaxed the crystal itself. Its time sums all of its runs on this crystal, with any search of magnetic orders. A method with structure_from starts from that ground state, whose runs its time leaves out, and so does one with relaxed_again_from, which then relaxes the crystal by its own method. Runs on elements and free atoms, which many crystals share, are mostly left out too. Machines differ, so like runs' times can differ severalfold. K-points are counted before symmetry."], "notes_on_several_methods": [{"methods": ["BLYP", "PBE", "revPBE", "RPBE", "BEEF-vdW", "optB86b-vdW", "optB88-vdW", "PBE+D3", "rev-vdW-DF2", "revPBE+D3", "rVV10", "vdW-DF2", "vdW-DF3-opt2", "MS2", "revTPSS", "r²SCAN", "r²SCAN+D3", "r²SCAN+D4", "r²SCAN+rVV10", "SCAN"], "note": "The ground state's runs didn't search the filling of the open d or f shell, so a state of lower energy, perhaps with a gap, may have been missed."}], "calculated": {"the local density approximation": [{"method": "LDA", "program": "our DFT code", "notes": ["Its PAW files were made for PBE, and in tests two programs' LDA formation energies typically differed by 0.01 eV per atom, and by 0.02 in oxides."], "values": {"formation energy": -2.171}, "magnetic_order": "none", "vCPU_hours": 0.38, "longest_run": "Our DFT code, LDA single point (15 atoms, 108 k-points, spin-polarised, light settings): 14 s on 4 vCPUs (AMD EPYC)"}], "GGAs": [{"method": "BLYP", "program": "our DFT code", "values": {"formation energy": -1.904}, "magnetic_order": "ferrimagnetic", "vCPU_hours": 1.8, "longest_run": "Our DFT code, BLYP single point (30 atoms, 64 k-points, spin-polarised, light settings): 1.7 min on 16 vCPUs (AMD EPYC)"}, {"method": "PBE", "program": "our DFT code", "values": {"formation energy": -1.808}, "magnetic_order": "ferrimagnetic", "vCPU_hours": 1.3, "longest_run": "Our DFT code, PBE single point with band energies (15 atoms, 500 k-points, bands at 151 k-points, spin-polarised): 45 s on 16 vCPUs (AMD EPYC)"}, {"method": "PBEsol", "program": "our DFT code", "values": {"formation energy": -1.907}, "magnetic_order": "none", "vCPU_hours": 1.2, "longest_run": "Our DFT code, PBEsol single point (15 atoms, 500 k-points, spin-polarised): 72 s on 16 vCPUs (AMD EPYC)"}, {"method": "revPBE", "program": "our DFT code", "values": {"formation energy": -1.652}, "magnetic_order": "ferrimagnetic", "vCPU_hours": 3.3, "longest_run": "Our DFT code, revPBE single point (30 atoms, 392 k-points, spin-polarised): 3.7 min on 16 vCPUs (Intel Xeon)"}, {"method": "RPBE", "program": "our DFT code", "values": {"formation energy": -1.638}, "magnetic_order": "ferrimagnetic", "vCPU_hours": 1.5, "longest_run": "Our DFT code, RPBE single point with band energies (15 atoms, 500 k-points, bands at 153 k-points, spin-polarised): 51 s on 16 vCPUs (AMD EPYC)"}], "GGAs with dispersion forces": [{"method": "BEEF-vdW", "program": "VASP 6.6.1", "values": {"formation energy": -1.842}, "magnetic_order": "antiferromagnetic"}, {"method": "optB86b-vdW", "program": "VASP 6.6.1", "values": {"formation energy": -2.023}, "magnetic_order": "antiferromagnetic, undecided"}, {"method": "optB88-vdW", "program": "VASP 6.6.1", "values": {"formation energy": -2.095}, "magnetic_order": "antiferromagnetic"}, {"method": "PBE+D3", "program": "our DFT code", "values": {"formation energy": -1.869}, "magnetic_order": "ferrimagnetic", "vCPU_hours": 1.0, "longest_run": "Our DFT code, PBE+D3 single point (15 atoms, 108 k-points, spin-polarised, light settings): 42 s on 4 vCPUs (Intel Xeon)"}, {"method": "rev-vdW-DF2", "program": "VASP 6.6.1", "values": {"formation energy": -2.003}, "magnetic_order": "antiferromagnetic, undecided"}, {"method": "revPBE+D3", "program": "our DFT code", "values": {"formation energy": -1.763}, "magnetic_order": "ferrimagnetic", "vCPU_hours": 1.3, "longest_run": "Our DFT code, revPBE+D3 single point with band energies (15 atoms, 500 k-points, bands at 523 k-points, spin-polarised): 79 s on 16 vCPUs (Intel Xeon)"}, {"method": "rVV10", "program": "VASP 6.6.1", "values": {"formation energy": -2.03}, "magnetic_order": "antiferromagnetic"}, {"method": "vdW-DF-cx", "program": "VASP 6.6.1", "values": {"formation energy": -1.973}, "magnetic_order": "none"}, {"method": "vdW-DF2", "program": "VASP 6.6.1", "values": {"formation energy": -2.132}, "magnetic_order": "antiferromagnetic"}, {"method": "vdW-DF3-opt2", "program": "VASP 6.6.1", "values": {"formation energy": -2.04}, "magnetic_order": "antiferromagnetic, undecided"}], "meta-GGAs": [{"method": "LAK", "program": "VASP 6.6.1", "values": {"formation energy": -2.111}, "magnetic_order": "antiferromagnetic, undecided"}, {"method": "MS2", "program": "VASP 6.6.1", "notes": ["In our tests on magnetic metals, MS2's runs in VASP on one structure settled in states up to 0.17 eV per atom apart."], "values": {"formation energy": -1.955}, "magnetic_order": "ferrimagnetic"}, {"method": "revTPSS", "program": "VASP 6.6.1", "notes": ["In our tests this functional took one or more elements, which it isn't run on, to energies that seem too low by over 0.1 eV per atom. A compound could do the same."], "values": {"formation energy": -1.85}, "magnetic_order": "ferrimagnetic"}, {"method": "r²SCAN", "program": "our DFT code", "values": {"formation energy": -2.043, "cohesive energy": 5.41}, "magnetic_order": "ferrimagnetic, undecided", "vCPU_hours": 1.8, "H100_GPU_hours": 0.0054, "longest_run": "Our DFT code, r²SCAN relaxation (15 atoms, 96 k-points, spin-polarised, 15 steps): 2.5 min on 4 vCPUs (AMD EPYC 9R45)"}, {"method": "r²SCAN+D3", "program": "our DFT code", "values": {"formation energy": -2.074}, "magnetic_order": "ferrimagnetic, undecided", "vCPU_hours": 2.9, "longest_run": "Our DFT code, r²SCAN+D3 relaxation (15 atoms, 486 k-points, spin-polarised, 2 steps): 86 s on 16 vCPUs (AMD EPYC)"}, {"method": "r²SCAN+D4", "program": "our DFT code", "values": {"formation energy": -2.082}, "magnetic_order": "ferrimagnetic, undecided", "vCPU_hours": 2.7, "longest_run": "Our DFT code, r²SCAN+D4 single point with band energies (15 atoms, 486 k-points, bands at 42 k-points, spin-polarised): 89 s on 16 vCPUs (AMD EPYC)"}, {"method": "r²SCAN+rVV10", "program": "our DFT code", "values": {"formation energy": -2.104, "cohesive energy": 5.6}, "magnetic_order": "ferrimagnetic, undecided", "vCPU_hours": 4.5, "longest_run": "Our DFT code, r²SCAN+rVV10 relaxation (30 atoms, 108 k-points, spin-polarised, 9 steps): 5.9 min on 16 vCPUs (AMD EPYC)"}, {"method": "SCAN", "program": "VASP 6.6.1", "values": {"formation energy": -2.084}, "magnetic_order": "ferrimagnetic, undecided"}], "hybrid functionals": [{"method": "B3LYP", "program": "our DFT code", "values": {"formation energy": -2.0}, "magnetic_order": "ferrimagnetic, undecided", "vCPU_hours": 287, "H100_GPU_hours": 0.0054, "longest_run": "Our DFT code, B3LYP single point, unfinished (15 atoms, 108 k-points, spin-polarised): 5.0 h on 16 vCPUs (AMD EPYC)"}, {"method": "HSE06", "program": "our DFT code", "values": {"formation energy": -1.867}, "magnetic_order": "ferrimagnetic, undecided", "vCPU_hours": 173, "H100_GPU_hours": 0.0054, "longest_run": "Our DFT code, HSE06 relaxation, unfinished (15 atoms, 108 k-points, spin-polarised): 5.0 h on 16 vCPUs (Intel Xeon)"}, {"method": "HSE06+D3", "program": "our DFT code", "values": {"formation energy": -1.936}, "magnetic_order": "antiferromagnetic", "vCPU_hours": 141, "longest_run": "Our DFT code, HSE06+D3 single point, unfinished (15 atoms, 108 k-points, spin-polarised): 5.0 h on 16 vCPUs (AMD EPYC)"}, {"method": "HSEsol", "program": "our DFT code", "values": {"formation energy": -1.951}, "magnetic_order": "antiferromagnetic, undecided", "vCPU_hours": 171, "H100_GPU_hours": 0.0054, "longest_run": "Our DFT code, HSEsol relaxation, unfinished (15 atoms, 108 k-points, spin-polarised): 5.0 h on 16 vCPUs (AMD EPYC)"}, {"method": "PBE0", "program": "our DFT code", "values": {"formation energy": -1.897}, "magnetic_order": "ferrimagnetic, undecided", "vCPU_hours": 228, "H100_GPU_hours": 0.0054, "longest_run": "Our DFT code, PBE0 relaxation, unfinished (15 atoms, 108 k-points, spin-polarised): 5.0 h on 16 vCPUs (AMD EPYC)"}, {"method": "r²SCAN0", "program": "our DFT code", "values": {"formation energy": -2.083}, "magnetic_order": "ferrimagnetic, undecided", "vCPU_hours": 215, "H100_GPU_hours": 0.0054, "longest_run": "Our DFT code, r²SCAN0 single point, unfinished (15 atoms, 108 k-points, spin-polarised): 5.0 h on 16 vCPUs (AMD EPYC)"}, {"method": "r²SCANh", "program": "our DFT code", "values": {"formation energy": -2.042}, "magnetic_order": "antiferromagnetic", "vCPU_hours": 57, "H100_GPU_hours": 0.0054, "longest_run": "Our DFT code, r²SCANh relaxation (15 atoms, 108 k-points, spin-polarised, 5 steps): 28 min on 16 vCPUs (Intel Xeon)"}]}, "without_a_value": [{"methods": ["AM05 in VASP"], "why": "It ran, and gave no value of this that we count. Its report says: Elemental O couldn't be calculated in AM05, so there is no formation energy."}, {"methods": ["r²SCAN-L in VASP"], "why": "Our set-up doesn't run it."}, {"methods": ["OFR2 in VASP"], "why": "Our set-up doesn't run it."}], "notes_on_the_results": {"notes_on_several_methods": [{"methods": ["B3LYP", "HSE06", "PBE0", "r²SCAN0"], "note": "Its relaxed structure has space group Cm."}]}}